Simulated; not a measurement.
{"formula": "Sc2Cr2Co15", "space_group": "R-3m", "property": "Bader charges", "method": {"name": "r²SCAN, with Bader's analysis of the density", "program": "our DFT code", "known_error": "In our tests on over 100 crystals, our DFT code's and VASP's mean charges of an element differed by 0.01 e in the median, and by about 0.3 e at most, in perchlorates, where our DFT code's match a calculation with all the electrons."}, "notes": ["Sites are numbered by element in the order of the structure's list, and are given only where an element's atoms differ by 0.05 e or more.", "A Bader charge is not an oxidation state: in a salt it's usually smaller, and in an alloy it also counts how the atoms share the space.", "Our own script averages the atoms' charges, and gives any maximum of the density on a bond between two like atoms of a non-metal or metalloid to those atoms.", "Electrons between the atoms, as in an electride, count as an atom's unless the density has a maximum there.", "The remaining notes are on the crystal's structure and ground state.", "r²SCAN puts the magnetic metals Cr, Fe and Co too low in energy beside many of their compounds, so one that has been made can seem unstable, most of all where that element is among its competing phases.", "r²SCAN can give a metal moments that are too large, or that the real one lacks, and can choose the wrong order."], "caution": "The crystal's structure or ground state is in some doubt; see the notes after the results.", "values": {"mean_charges_e": {"Sc": 1.63, "Cr": 0.57, "Co": -0.29}, "charges_of_unlike_sites_e": {"Co1": -0.34, "Co2": -0.24, "Co3": -0.32}, "mean_basin_volumes_Å3": {"Sc": 10.8, "Cr": 11.0, "Co": 12.7}}, "structure": {"cell": {"a": 8.191, "c": 12.109}, "sites": [["Sc", "6c", 0, 0, 0.3457], ["Cr", "6c", 0, 0, 0.091], ["Co", "9d", 0.5, 0, 0.5], ["Co", "18f", 0.3043, 0, 0], ["Co", "18h", 0.1648, 0.8352, 0.4875]], "relaxed_in": "r²SCAN", "starting_structure": "a calculated one from the Alexandria database"}, "ground_state": {"method": "r²SCAN", "program": "our DFT code", "energy_above_hull_meV_per_atom": 64, "magnetic_order": "ferrimagnetic"}, "notes_on_the_results": {"notes": ["The remaining notes are on the crystal's structure and ground state.", "In its magnetic order, a distortion shifts atoms by up to 0.03 Å, which is averaged out in the structure that is given."]}, "run_times": {"this_property": ["Our DFT code, r²SCAN single point with Bader charges (19 atoms, 400 k-points, spin-polarised): 2.5 min on 16 vCPUs (Intel Xeon)."]}}